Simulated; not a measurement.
{"formula": "ScPtP", "space_group": "P-62m", "property": "orbital make-up of the electronic states", "method": {"name": "r²SCAN, with Löwdin's projections of the states", "program": "our DFT code", "known_error": "In our tests on 61 crystals, our DFT code and VASP agreed within 0.05 eV on a centre and 1 point on a share nine times in ten, but another choice of orbitals often changes a share by 10 to 60% of itself, and typically moves a centre by 0.1 eV, or by 0.3 for an early metal's d and 0.7 for a metal's p."}, "notes": ["Our DFT code projects the states on free atoms' orbitals, made orthogonal by Löwdin's method, and our own script averages over energy, so counts and shares are approximate.", "A shell's centre is the mean energy of the middle 80% of its filled states, over all its element's atoms, and its marks are the means around their 10% and 90% points. Its count includes its share of the bonds, so a formally empty shell has one too.", "Energies are from the Fermi level, and states are counted down to −12 eV, or −17 for Sc 3d and P 3p. A shell may have gaps between its marks, so its centre is a mean and needn't be a level. Weight in a distant band can pull a mark far out, and the centre too.", "Densities of states are of both spins, and are converged to about 5%, except beside narrow peaks and in dips. Those at the Fermi level are averaged over about 0.1 eV, so beside a steep edge they take in its tail.", "The rest of the states lies in shells that aren't named, such as most elements' outer s, or in no orbital, as between the atoms. Most metals' empty p shells aren't projected on, so their neighbours' counts and shares take in part of that weight.", "The d shell of Sc is wide enough to take in part of the neighbours' states, so its weight in the filled states and at the Fermi level can be too high.", "These states are calculated without spin–orbit coupling, which would split Pt 5d."], "caution": "The crystal's structure or ground state is in some doubt; see the notes after the results.", "structure": {"cell": {"a": 6.571, "c": 3.824}, "sites": [["Sc", "3f", 0.4026, 0, 0], ["Pt", "3g", 0.7278, 0, 0.5], ["P", "1a", 0, 0, 0], ["P", "2d", "1/3", "2/3", 0.5]], "relaxed_in": "r²SCAN", "starting_structure": "a calculated one from the Open Quantum Materials Database"}, "values": {"filled_shells": {"Sc 3d": {"electrons_per_atom": 2.0, "centre_eV": -2.89, "lower_mark_eV": -7.9, "upper_mark_eV": -0.4}, "Pt 5d": {"electrons_per_atom": 8.9, "centre_eV": -4.04, "lower_mark_eV": -6.2, "upper_mark_eV": -1.6}, "P 3p": {"electrons_per_atom": 3.9, "centre_eV": -4.7, "lower_mark_eV": -7.0, "upper_mark_eV": -1.2}}, "states_at_the_fermi_level_per_eV_per_atom": 0.13, "mean_states_per_eV_per_atom_in_ranges_from_the_fermi_level": {"−1.5 to 0 eV": 0.48, "−0.3 to 0 eV": 0.37, "0 to 0.3 eV": 0.12, "0 to 1.5 eV": 0.4}, "shares_at_the_fermi_level_percent": {"Sc 3d": 53, "Pt 5d": 19, "P 3p": 17, "the rest": 11}, "states_at_the_fermi_level_per_eV_per_atom_of_its_element": {"Sc 3d": 0.21, "Pt 5d": 0.074, "P 3p": 0.067}}, "ground_state": {"method": "r²SCAN", "program": "our DFT code", "energy_above_hull_meV_per_atom": 21, "magnetic_order": "none"}, "notes_on_the_results": {"notes": ["Within 1.5 eV of the Fermi level the density of states, per eV and atom and averaged over about 0.1 eV, is highest (0.82) at +1.05 eV. Within 1.5 eV of the Fermi level it is lowest (0.11) at +0.05 eV.", "The remaining notes are on the crystal's structure and ground state.", "The crystal lies 21 meV per atom above another structure of this formula, one from the Materials Project in space group Pnma.", "Spin–orbit coupling takes the ground state's density of states at the Fermi level from 0.13 to 0.16 per eV per atom."]}, "run_times": {"this_property": ["Our DFT code, r²SCAN single point with density of states (9 atoms, 324 k-points, 2,448-point k-mesh for the density of states): 21 s on 16 vCPUs (Intel Xeon)."]}}